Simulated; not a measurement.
{"formula": "Au2PdAl", "space_group": "Fmmm", "property": "Bader charges", "method": {"name": "r²SCAN, with Bader's analysis of the density", "program": "our DFT code", "known_error": "In our tests on over 100 crystals, our DFT code's and VASP's mean charges of an element differed by 0.01 e in the median, and by about 0.3 e at most, in perchlorates, where our DFT code's match a calculation with all the electrons."}, "notes": ["Sites are numbered by element in the order of the structure's list, and are given only where an element's atoms differ by 0.05 e or more.", "A Bader charge is not an oxidation state: in a salt it's usually smaller, and in an alloy it also counts how the atoms share the space.", "Our own script averages the atoms' charges, and gives any maximum of the density on a bond between two like atoms of a non-metal or metalloid to those atoms.", "Electrons between the atoms, as in an electride, count as an atom's unless the density has a maximum there.", "The values leave out spin–orbit coupling."], "values": {"mean_charges_e": {"Au": -0.71, "Pd": -0.54, "Al": 1.95}, "charges_of_unlike_sites_e": {"Au1": -0.75, "Au2": -0.66}, "mean_basin_volumes_Å3": {"Au": 20.2, "Pd": 17.3, "Al": 6.4}}, "structure": {"cell": {"a": 7.741, "b": 7.933, "c": 8.354}, "sites": [["Au", "8f", 0.25, 0.25, 0.25], ["Au", "8g", 0.1882, 0, 0], ["Pd", "8h", 0, 0.3122, 0], ["Al", "8i", 0, 0, 0.2596]], "relaxed_in": "r²SCAN", "starting_structure": "a calculated one from the Alexandria database"}, "ground_state": {"method": "r²SCAN", "program": "our DFT code", "energy_above_hull_meV_per_atom": 36, "magnetic_order": "none"}, "run_times": {"this_property": ["Our DFT code, r²SCAN single point with Bader charges (8 atoms, 9×9×9 k-mesh): 26 s on 4 vCPUs (AMD EPYC)."]}}